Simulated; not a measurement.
{"material": "amorphous Al₃O₃N", "defect": "interstitial Na", "method": "These results are calculated by density functional theory, in the hybrid HSE06 unless a key names another functional. The film is modelled by 6 periodic cells, with no surface, which were chosen from 12 for a low energy and a wide gap. First the learned potential PET-MAD-S 1.6 quenched them from the melt at about 60 K/ps, with springs to keep hot anions from pairing. r²SCAN then aged each by keeping whichever of over 100 local disturbances lowered it, and r²SCAN+rVV10 relaxed it to zero stress. Plain r²SCAN then relaxed its atoms once more. Each site is a random hollow of a cell. The film only relaxes about the defect, and isn't melted or annealed with it, so an impurity that was there during growth may be bonded otherwise. The search can move the defect by a bond or more, and to another place at each charge. Our plane-wave PAW DFT code relaxed each charge at fixed volume and spin, first in r²SCAN (500 eV) from distorted starts and from the neighbouring charges' structures, and then in HSE06 (450 eV) from the best of those, at the k-point (¼, ¼, ¼), with Γ too for the band edges. Spin–orbit coupling and zero-point motion are left out. Charged cells have Kumagai and Oba's correction, and vertical levels that of Gake et al., both in our own code, with the film's dielectric constants from perturbation theory in r²SCAN, at Γ in one to three of its cells.", "known_error": "In our tests, mostly on vacancies, H and main-group guests in oxides and nitrides, a site's thermodynamic level in HSE06 moved by 0.05 eV in VASP at the same structures (root mean square), by 0.2 in a cell four times as large, and by 0.2 with 60% more starts, which moved a mean of six sites by 0.1. Most hardly moved, and a few by 1 eV or more. Those starts moved HSE06's vertical levels by 0.4 eV, and formation energies in both HSE06 and r²SCAN by 0.2, apart from two sites in Si₃N₄. Where we compared them, HSE06's gaps of such cells lay from about 1.5 eV under measured ones (SiO₂ and AlN) to about 1 over (Nb₂O₅), so whether a level near an edge is in a real film's gap isn't settled.", "check_against_measurements": "We found no measured level of an identified defect in an amorphous nitride. In HSE06, eleven vertical levels in amorphous oxides were 0.9 eV from measured absorption, photoemission and detrapping energies (root mean square), which misses our bar of 0.6, though an absorption also has the attraction that these leave out. The error in a change was 1.2 eV, against 2.1 for predicting none. HSE06's thermodynamic levels in two silicate glasses failed against redox potentials in melts: under 80% of pairs were in order, and changes were worse than predicting none. A melt compensates each charge and these cells don't, and the errors follow the defect's charge, by about 1 eV for each unit.", "definitions": "A level is the Fermi level at which two relaxed charges are equal in energy, whatever barrier lies between them. A vertical level keeps the atoms of its first charge, and has no attraction between electron and hole. Each method's edges are its own highest filled and lowest empty levels of the same cell with nothing added. They can be tail states, and they and the film's own traps can lie on the miscoordinated atoms that a fast quench leaves. U is the level at which a charge gains an electron less that at which it loses one. It is given only at sites where every carrier is on or beside the defect, and the spin on the Na changes in both steps with no bond between anions made or broken, so its mean needn't be the difference of the mean levels. A carrier counts as spread if under about half of it lies in a sphere of 15 atoms' volume. So small a cell can't hold a shallow, hydrogen-like state. A state with no unpaired electron is spin-restricted. Each method has its own state of each charge, which is the lowest that it found, except that one with a spread carrier has to be 0.7 eV lower to count, and one with a carrier trapped elsewhere 0.5 eV. Charges that weren't tried can be lower, as the film itself can trap further carriers. A bond is any contact within 0.45 Å of the covalent radii's sum that no third atom bridges at over 80°. Formation energies have the Fermi level at the method's own valence edge, and exchange atoms with bcc Na. They leave out what the glass itself gained, where undoing the defect shows a gain. If the Na held all the change, its formal valence would be the charge. An atom's spin or share is that in its Voronoi cell.", "charges_tried": ["+1", "0"], "site": "1 of 6", "place_angstrom": [8.78, 9.09, 9.96], "the_host_cells_atoms_by_number_of_bonds_in_r2scan": {"Al": {"4": 28, "5": 18, "6": 2}, "N": {"4": 16}, "O": {"3": 42, "4": 6}}, "structure_before_relaxing_made_from_the_r2scan_host": {"lattice_angstrom": [[10.774, 0.157, -0.122], [0.156, 10.521, -0.106], [-0.125, -0.107, 10.393]], "positions_angstrom": {"Al1": [5.99, 8.97, 6.45], "Al2": [10.01, 6.45, 3.83], "Al3": [9.03, 1.43, 5.79], "Al4": [8.91, 4.78, 9.29], "Al5": [5.64, 1.36, 5.29], "Al6": [7.68, 0.82, 0.96], "Al7": [2.91, 2.69, 2.61], "Al8": [1.27, 5.14, 8.08], "Al9": [4.89, 2.21, 9.53], "Al10": [9.44, 9.03, 2.05], "Al11": [3.37, 8.53, 4.75], "Al12": [6.07, 7.65, 3.89], "Al13": [5.68, 3.26, 1.41], "Al14": [7.52, 6.14, 5.97], "Al15": [10.36, 1.23, 1.78], "Al16": [0.39, 3.53, 4.42], "Al17": [7.42, 10.26, 3.69], "Al18": [6.94, 5.5, 3.08], "Al19": [7.24, 8.26, 1.04], "Al20": [1.81, 1.63, 10.02], "Al21": [9.11, 9.63, 8.13], "Al22": [4.69, 8.65, 9.72], "Al23": [5.06, 0.33, 1.96], "Al24": [8.85, 3.89, 2.1], "Al25": [1.78, 0.96, 4.71], "Al26": [5.54, 5.31, 9.24], "Al27": [4.84, 6.03, 6.11], "Al28": [10.25, 7.15, 7.22], "Al29": [6.33, 3.28, 6.9], "Al30": [2.38, 6.76, 10.2], "Al31": [2.74, 8.06, 7.6], "Al32": [7.39, 7.44, 8.73], "Al33": [1.24, 9.18, -0.06], "Al34": [1.91, 7.12, 2.56], "Al35": [1.87, 6.08, 5.5], "Al36": [10.3, 6.59, 0.78], "Al37": [6.49, 0.01, 8.87], "Al38": [3.19, 3.37, 5.77], "Al39": [1.0, 2.23, 6.86], "Al40": [0.38, 3.56, 1.07], "Al41": [0.56, 10.11, 7.22], "Al42": [9.68, 1.63, 9.02], "Al43": [9.36, 4.03, 6.96], "Al44": [2.33, 10.33, 2.22], "Al45": [8.98, 8.81, 5.14], "Al46": [3.57, 0.42, 7.5], "Al47": [3.39, 4.56, 0.68], "Al48": [4.64, 7.42, 1.71], "N49": [1.4, 6.79, 7.15], "N50": [10.15, 3.0, 5.73], "N51": [7.06, 8.84, 4.82], "N52": [2.11, 2.83, 4.29], "N53": [2.14, 3.19, 0.93], "N54": [9.74, 4.83, 0.56], "N55": [3.16, 6.29, 1.48], "N56": [6.66, 8.75, 9.76], "N57": [10.15, 5.36, 7.97], "N58": [4.9, 3.92, 10.24], "N59": [5.91, 1.47, 0.71], "N60": [2.81, 8.33, 9.42], "N61": [6.42, 7.02, 2.15], "N62": [4.21, 7.85, 6.32], "N63": [7.74, 9.84, 1.96], "N64": [6.2, 5.98, 4.72], "O65": [4.31, 3.71, 2.37], "O66": [7.42, 9.76, 7.37], "O67": [1.89, 8.7, 1.81], "O68": [4.75, -0.51, 8.6], "O69": [4.79, 9.22, 1.15], "O70": [10.84, 9.83, 8.81], "O71": [1.8, 3.84, 6.99], "O72": [7.35, 5.7, 9.3], "O73": [8.72, 5.33, 3.31], "O74": [2.31, 5.14, 9.49], "O75": [9.72, 8.23, 3.62], "O76": [10.38, 10.09, 1.11], "O77": [4.94, 2.91, 5.73], "O78": [0.61, 7.18, 10.34], "O79": [9.13, 6.86, 5.64], "O80": [7.71, 4.49, 6.58], "O81": [4.86, 6.79, 9.92], "O82": [5.05, 10.56, 6.09], "O83": [8.79, 0.1, 4.65], "O84": [4.45, 8.07, 3.44], "O85": [2.8, 10.04, 4.12], "O86": [5.85, 0.78, 3.61], "O87": [10.16, 8.96, 6.5], "O88": [1.85, 0.24, 0.53], "O89": [3.33, 1.58, 9.03], "O90": [7.06, 4.02, 2.12], "O91": [2.33, 9.75, 7.17], "O92": [3.51, 1.04, 2.34], "O93": [2.07, 7.37, 4.32], "O94": [0.46, 5.27, 4.8], "O95": [2.72, 1.62, 6.4], "O96": [0.7, 1.71, 8.53], "O97": [9.4, 0.74, 7.43], "O98": [7.26, 1.95, 5.84], "O99": [10.54, 3.45, 2.64], "O100": [5.31, 4.86, 7.5], "O101": [0.86, 0.83, 3.06], "O102": [0.33, 6.33, 2.46], "O103": [8.96, 7.67, 1.02], "O104": [6.68, 7.24, 7.11], "O105": [3.39, 5.18, 5.51], "O106": [10.62, 2.14, 0.23], "O107": [0.5, 0.65, 5.9], "O108": [8.19, 0.52, 9.65], "O109": [8.87, 3.16, 8.53], "O110": [6.04, 1.97, 8.24], "O111": [8.69, 1.96, 1.89], "O112": [9.06, 7.84, 8.43], "Na113": [8.78, 9.09, 9.96]}}, "gap_in_hse06_ev": 4.67, "gap_in_r2scan_ev": 3.72, "levels": [{"charges": "+1/0", "above_valence_edge_in_hse06_ev": 4.36, "below_conduction_edge_in_hse06_ev": 0.31, "above_valence_edge_in_r2scan_ev": 3.58, "notes_on_hse06": ["Here a carrier lies mainly on the film's atoms beyond the defect's first neighbours at charge 0, in a trap that the film has anyway or that the defect made."]}], "gained_by_the_glass_itself_in_hse06_ev": 0.15, "gained_by_the_glass_itself_in_r2scan_ev": 0.15, "states_in_hse06": [{"charge": "+1", "unpaired_electrons": 0, "lowest_of_the_charges_tried_at_fermi_levels": "below 4.36 eV", "formation_energy_in_r2scan_ev": -1.21, "correction_included_in_hse06_ev": 0.34, "bonds_of_the_added_Na": "O at 2.10, O at 2.12, O at 2.18, O at 2.25, O at 2.25, N at 2.62, O at 2.74 Å", "unpaired_electrons_tried_in_either_method": [0], "starts": {"HSE06": 1, "r²SCAN": 9}, "largest_force_ev_per_angstrom": 0.034, "relaxed_positions_of_atoms_that_moved_over_0.15_angstrom": {"Al10": [10.36, 8.94, 2.24], "Al15": [10.26, 1.47, 1.98], "Al19": [7.38, 8.35, 1.18], "Al21": [9.07, 9.62, 7.75], "Al23": [5.2, 0.23, 1.93], "Al33": [1.49, 9.12, -0.53], "N60": [2.91, 8.22, 9.29], "N63": [7.18, 9.99, 1.95], "O67": [1.39, 8.71, 2.15], "O69": [4.6, 9.17, 1.07], "O70": [10.84, 9.76, 8.67], "O75": [9.91, 8.2, 3.74], "O76": [9.84, 10.4, 1.53], "O86": [5.79, 0.94, 3.71], "O88": [1.77, 0.05, 0.47], "O103": [9.2, 7.84, 1.23], "O111": [8.57, 2.15, 1.93], "Na113": [9.34, 9.2, 10.14]}}, {"charge": "0", "unpaired_electrons": 1, "carriers": "some trapped elsewhere in the film", "lowest_of_the_charges_tried_at_fermi_levels": "above 4.36 eV", "formation_energy_in_r2scan_ev": 2.38, "bonds_of_the_added_Na": "O at 2.09, O at 2.13, O at 2.16, O at 2.24, O at 2.26, N at 2.63, O at 2.70 Å", "atoms_with_most_spin": [{"atom": "Al40", "spin": 0.31, "from_the_added_atom_angstrom": 5.5, "bonds": "N at 1.85, O at 1.90, N at 1.92, O at 1.93 Å"}, {"atom": "Al36", "spin": 0.16, "from_the_added_atom_angstrom": 3.1, "bonds": "O at 1.77, O at 1.83, O at 1.86, N at 1.88 Å"}, {"atom": "N54", "spin": 0.12, "from_the_added_atom_angstrom": 4.5, "bonds": "Al at 1.79, Al at 1.88, Al at 1.89, Al at 1.92 Å"}], "other_minima": [{"uncorrected_energy_over_this_in_hse06_ev": 0.75, "unpaired_electrons": 1, "carriers": "on or beside the defect"}], "unpaired_electrons_tried_in_either_method": [1], "starts": {"HSE06": 3, "r²SCAN": 23}, "largest_force_ev_per_angstrom": 0.024, "relaxed_positions_of_atoms_that_moved_over_0.15_angstrom": {"Al10": [10.38, 8.86, 2.2], "Al15": [10.31, 1.49, 1.92], "Al19": [7.42, 8.31, 1.18], "Al21": [9.08, 9.63, 7.75], "Al23": [5.21, 0.21, 1.93], "Al33": [1.5, 9.12, -0.54], "Al36": [10.42, 6.47, 0.76], "Al40": [0.42, 3.71, 0.95], "N54": [9.54, 4.82, 0.6], "N60": [2.93, 8.21, 9.29], "N63": [7.21, 9.96, 1.96], "O67": [1.43, 8.7, 2.16], "O69": [4.62, 9.16, 1.07], "O70": [10.85, 9.76, 8.67], "O75": [9.86, 8.21, 3.73], "O76": [9.91, 10.37, 1.52], "O78": [0.68, 7.32, 10.34], "O86": [5.82, 0.93, 3.71], "O88": [1.78, 0.04, 0.47], "O92": [3.57, 0.91, 2.27], "O103": [9.22, 7.79, 1.18], "O111": [8.6, 2.11, 1.94], "Na113": [9.37, 9.18, 10.14]}}]}